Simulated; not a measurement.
{"formula": "BaAl2Ge2O8", "space_group": "C2/c", "property": "point defect", "of": {"defect": "interstitial H"}, "method": {"name": "r²SCAN supercell at one k-point, searched from several starting structures in PBEsol, relaxed in VASP, given its energies by single points in our DFT code, corrected for its size, and set against HSE06's band edges", "program": "VASP 6.6.1 for the supercells' structures, with our DFT code for their energies, our DFT code for the band edges and the permittivity, and pydefect 0.10.1 for the correction", "known_error": "Hydrogen's levels were 0.07 eV from measured ones on average in eight semiconductors, though in wide gaps it came out deep where a shallow state is also seen; formation energies were 0.5 eV off for Schottky and Frenkel pairs, nearly all in halides, and a like calculation of neutral oxygen vacancies was 0.8 eV off. All those tests but the oxygen vacancies' had VASP's energies for the supercells, and not our DFT code's. The cells weren't relaxed again in our DFT code, which would usually change the energies only slightly."}, "notes": ["Charges from +1 to −1 were calculated, in a supercell of 104 atoms whose images lie 12.1 Å apart. There, at one mean-value k-point, away from Γ, VASP relaxed eleven defect structures with PBEsol, and then, with r²SCAN, the best at each charge that the defect held. A relaxation stops, often at its first step in the second functional, once it is predicted to gain under 4 meV more in the first or 8 meV in the second, and that gain is counted. One that runs out of steps may have up to 50 meV left. The size correction (after Kumagai and Oba) uses a static permittivity of 6.1 to 9.1 by axis.", "Only its likeliest places were calculated, so a lower one may have been missed. Only the nearest neighbours are listed, so longer bonds may be left out. HSE06 often makes so wide a gap too narrow, by a few tenths of an eV or, in the widest, by over 2 eV, so levels may lie further from one edge or both than is given, and one just inside the true gap may be missed. The edges' error also passes into the formation energies of charged states, and of those with a shallow or localised carrier.", "The remaining notes are on the crystal's structure and ground state.", "A real form can lie above another if it is made at high pressure or temperature. DFT can also misrank two forms, as r²SCAN puts rutile above anatase, and hcp Co above bcc.", "The gap in r²SCAN is typically 20 to 30% too narrow, by our tests."], "values": {"host_band_gap_eV": 5.93, "stable_charges": [1, -1], "transition_levels": [{"charges": "+1/-1", "above_valence_band_eV": 4.32, "below_conduction_band_eV": 1.61}], "formation_energy_with_fermi_level_at_valence_band_top_eV": {"+1": -2.3, "0": 2.57, "-1": 6.34}, "formation_energy_with_fermi_level_in_mid_gap_eV": 0.66, "growth_for_these_energies": {"favours_the_defect": "most", "chemical_potentials_from_elements_at_0_K_eV": {"H": -0.71}, "in_equilibrium_with": ["H₂ gas at 1000 K and 1 bar"]}}, "structure": {"cell": {"a": 13.64, "b": 13.405, "c": 8.829, "beta": 100.95}, "sites": [["Ba", "8f", 0.1843, 0.2497, 0.2112], ["Al", "8f", 0.0769, 0.1308, 0.5255], ["Al", "8f", 0.1367, 0.4305, 0.8914], ["Ge", "8f", 0.0769, 0.3677, 0.5228], ["Ge", "8f", 0.1389, 0.0693, 0.8946], ["O", "8f", 0.0518, 0.3742, 0.9916], ["O", "8f", 0.0524, 0.1238, 0.9919], ["O", "8f", 0.1053, 0.2489, 0.4606], ["O", "8f", 0.1226, 0.4408, 0.3889], ["O", "8f", 0.1267, 0.059, 0.3921], ["O", "8f", 0.142, 0.1192, 0.7142], ["O", "8f", 0.1425, 0.3809, 0.7107], ["O", "8f", 0.249, 0.3826, 0.9987]], "relaxed_in": "r²SCAN", "starting_structure": "a measured one from the Crystallography Open Database"}, "ground_state": {"method": "r²SCAN", "program": "our DFT code", "energy_above_hull_meV_per_atom": 8, "magnetic_order": "none"}, "notes_on_the_results": {"notes": ["Aligned by the mean electrostatic potential, HSE06's valence-band top lies 0.84 eV below r²SCAN's, and its conduction-band bottom 0.32 eV above r²SCAN's, whose gap is 4.77 eV with the supercell's settings. Unless it is said below, a deep level stays put while those edges move, so its depth changes by that edge's shift.", "The formation energies and levels are from single points in our DFT code with r²SCAN, at the same k-point, on the structures that VASP relaxed: the perfect cell's and the defect's at charges of +1, 0 and −1. The elements' energies are our DFT code's too, as the chemical potentials are. The structures, the spins and the orbitals that decide which states count are VASP's. So are r²SCAN's own gap and band edges above.", "The level (+1/−1) takes more than one electron at once (negative U), and there the charge 0 lies 0.56 eV higher.", "At a charge of +1, it has 1 O at 1.02 Å. At a charge of −1, it has 2 Ge at 1.83 Å.", "H₂ is taken as no richer than at 1000 K and 1 bar, and all else is at 0 K. Steam and hydrogen's other gaseous compounds are counted only as solids at 0 K, so in a crystal that hydrogen reduces easily the true formation energy is higher. With the Fermi level less than 2.30 eV above the valence-band top its energy is below zero, so it would form until it had pushed the Fermi level back.", "The remaining notes are on the crystal's structure and ground state.", "The crystal lies 8 meV per atom above another structure of this formula, one built by analogy with a form of BaAl₂Si₂O₈, in space group P2_1/c."]}, "run_times": {"this_property": ["Our DFT code, r²SCAN single point (52 atoms, 12 k-points): 11 s on 16 vCPUs (AMD EPYC).", "Our DFT code, r²SCAN single point, 4 runs (1 k-point): from 24 s (104 atoms) to 94 s (105 atoms, spin-polarised) on 4 vCPUs (Intel Xeon), summing to 4.3 min.", "Our DFT code, HSE06 single point (52 atoms, 8 k-points): 2.9 min on 32 vCPUs (AMD EPYC).", "Our DFT code, r²SCAN single point with band energies (52 atoms, 30 k-points, bands at 4 k-points): 19 s on 16 vCPUs (AMD EPYC).", "Our DFT code, r²SCAN DFPT Γ-point phonons, permittivity and Born charges with their ground state (52 atoms, 12 k-points, further k-points of its own for the field's response): 3.9 min on 16 vCPUs (AMD EPYC).", "pydefect, finite-size charge corrections, 11 runs: 2 s each on 4 vCPUs (Intel Xeon), summing to 22 s.", "Its runs, timed or not, include those on the perfect crystal, and any on an element, but not those behind its hull of competing phases."]}}